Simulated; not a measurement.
{"series": "A molecule breaks one of a surface atom's bonds (the etchant: HF; the surface: Si₀.₅Ge₀.₅(100)-(2×1), with one H on each dimer atom; the site: 6; the bond: to *GeH (a dimer bond); the atom's end groups: F; the atom's bonds to the solid: 3)", "what_changes": "the proton's relay", "about": "These values are gathered from the members' own records, and the series may have further members that aren't given here. A pair of members is compared in the methods that have both. The methods disagree on it if two put it in opposite orders, each by more than any stated margin, and it's otherwise too close to tell if one is within that margin. Signs are counted likewise. A percentage is null where the mean size is within the margin. Agreement between methods doesn't show that they're right.", "quantities": [{"quantity": "the barrier from the lowest earlier minimum on the surface to the saddle, in eV", "methods_and_checks": ["Plane-wave PAW DFT on slabs in VASP 6.6.1, with no zero-point terms. A learned potential proposed the structures, r²SCAN+rVV10 converged them, and any other method is a single point on those. Where 17 saddles from the same search were set against experiments, mostly for small molecules on silicon and metals, r²SCAN+rVV10's energy from the gas was off by 0.38 eV on average (70% of their mean size), and too low in 16. Against seven measured activation energies of eliminations from silanes, halodisilanes and germanes in the gas, r²SCAN+rVV10 with zero-point terms was off by 0.18 eV on average (8%), and missed our mark on the changes between like reactions (0.28 eV off, or about 100% of their mean size). On those molecules ωB97M-V (7%) and CCSD(T) (5%) met our marks. The highest step of one atom's removal didn't predict the measured activation energies of eight whole etches of Si and SiO₂, and missed our mark. Three of those, all by halogens or their atoms, had a stage for which no path to a stable product was found, and the other five were off by 0.8 eV on average (about 80%). These checks, and any counts of repeated searches, are from calculations in our DFT code, another code. The quickest 26 of 28 steps that were searched afresh in both codes had the same sort of outcome, though in one a search found only a part of the path. Their r²SCAN+rVV10 barriers and other energies differed by a mean 0.018 eV (under 2%), and by at most 0.05 eV but for two reaction energies (0.13 and 0.28 eV), whose searches probably found different products. The other 2 weren't compared. RPBE has no dispersion term, so can put a state that dispersion binds, as it does a large adsorbed molecule, far too high. The methods' agreement is therefore also counted without it. A value “on a cluster” is a hybrid's on the slab, corrected to the named method on a cluster that is cut from it, and so isn't independent of that hybrid's."]}, {"quantity": "the largest rise on the whole way from the reactants to the products, any desorption included, in eV", "methods_and_checks": ["Plane-wave PAW DFT on slabs in VASP 6.6.1, with no zero-point terms. A learned potential proposed the structures, r²SCAN+rVV10 converged them, and any other method is a single point on those. Where 17 saddles from the same search were set against experiments, mostly for small molecules on silicon and metals, r²SCAN+rVV10's energy from the gas was off by 0.38 eV on average (70% of their mean size), and too low in 16. Against seven measured activation energies of eliminations from silanes, halodisilanes and germanes in the gas, r²SCAN+rVV10 with zero-point terms was off by 0.18 eV on average (8%), and missed our mark on the changes between like reactions (0.28 eV off, or about 100% of their mean size). On those molecules ωB97M-V (7%) and CCSD(T) (5%) met our marks. The highest step of one atom's removal didn't predict the measured activation energies of eight whole etches of Si and SiO₂, and missed our mark. Three of those, all by halogens or their atoms, had a stage for which no path to a stable product was found, and the other five were off by 0.8 eV on average (about 80%). These checks, and any counts of repeated searches, are from calculations in our DFT code, another code. The quickest 26 of 28 steps that were searched afresh in both codes had the same sort of outcome, though in one a search found only a part of the path. Their r²SCAN+rVV10 barriers and other energies differed by a mean 0.018 eV (under 2%), and by at most 0.05 eV but for two reaction energies (0.13 and 0.28 eV), whose searches probably found different products. The other 2 weren't compared. RPBE has no dispersion term, so can put a state that dispersion binds, as it does a large adsorbed molecule, far too high. The methods' agreement is therefore also counted without it. A value “on a cluster” is a hybrid's on the slab, corrected to the named method on a cluster that is cut from it, and so isn't independent of that hybrid's."]}, {"quantity": "the saddle's energy from the gas, in eV", "methods_and_checks": ["Plane-wave PAW DFT on slabs in VASP 6.6.1, with no zero-point terms. A learned potential proposed the structures, r²SCAN+rVV10 converged them, and any other method is a single point on those. Where 17 saddles from the same search were set against experiments, mostly for small molecules on silicon and metals, r²SCAN+rVV10's energy from the gas was off by 0.38 eV on average (70% of their mean size), and too low in 16. Against seven measured activation energies of eliminations from silanes, halodisilanes and germanes in the gas, r²SCAN+rVV10 with zero-point terms was off by 0.18 eV on average (8%), and missed our mark on the changes between like reactions (0.28 eV off, or about 100% of their mean size). On those molecules ωB97M-V (7%) and CCSD(T) (5%) met our marks. The highest step of one atom's removal didn't predict the measured activation energies of eight whole etches of Si and SiO₂, and missed our mark. Three of those, all by halogens or their atoms, had a stage for which no path to a stable product was found, and the other five were off by 0.8 eV on average (about 80%). These checks, and any counts of repeated searches, are from calculations in our DFT code, another code. The quickest 26 of 28 steps that were searched afresh in both codes had the same sort of outcome, though in one a search found only a part of the path. Their r²SCAN+rVV10 barriers and other energies differed by a mean 0.018 eV (under 2%), and by at most 0.05 eV but for two reaction energies (0.13 and 0.28 eV), whose searches probably found different products. The other 2 weren't compared. RPBE has no dispersion term, so can put a state that dispersion binds, as it does a large adsorbed molecule, far too high. The methods' agreement is therefore also counted without it. A value “on a cluster” is a hybrid's on the slab, corrected to the named method on a cluster that is cut from it, and so isn't independent of that hybrid's."], "members": [{"member": "H₂O", "note": "Its own record lists a doubt.", "r²SCAN+rVV10": -0.08, "HSE06-D3(BJ)": 0.14, "rev-vdW-DF2": 0.0, "RPBE": 0.88, "ωB97M-V on a cluster": 0.19}, {"member": "none", "note": "Its own record lists a doubt.", "r²SCAN+rVV10": 0.97, "HSE06-D3(BJ)": 1.13, "rev-vdW-DF2": 0.93, "RPBE": 1.31, "ωB97M-V on a cluster": 1.13}], "agreement": {"margin": 0.03, "all methods but RPBE and ωB97M-V on a cluster": {"on_each_member's_sign": {"agree": 1, "disagree": 1}, "on_each_pair's_order": {"agree": 1, "disagree": 0}}, "all methods": {"on_each_member's_sign": {"agree": 1, "disagree": 1}, "on_each_pair's_order": {"agree": 1, "disagree": 0}}, "HSE06-D3(BJ) against r²SCAN+rVV10": {"on_each_member's_sign": {"agree": 1, "disagree": 1}, "on_each_pair's_order": {"agree": 1, "disagree": 0}, "mean_difference": 0.19, "mean_absolute_difference_as_percent_of_the_mean_size": 36.2, "mean_absolute_difference_in_changes_between_members_as_percent_of_their_mean_size": 5.7}, "rev-vdW-DF2 against r²SCAN+rVV10": {"on_each_member's_sign": {"agree": 1, "disagree": 0, "too_close_to_tell": 1}, "on_each_pair's_order": {"agree": 1, "disagree": 0}, "mean_difference": 0.02, "mean_absolute_difference_as_percent_of_the_mean_size": 11.4, "mean_absolute_difference_in_changes_between_members_as_percent_of_their_mean_size": 11.4}, "RPBE against r²SCAN+rVV10": {"on_each_member's_sign": {"agree": 1, "disagree": 1}, "on_each_pair's_order": {"agree": 1, "disagree": 0}, "mean_difference": 0.65, "mean_absolute_difference_as_percent_of_the_mean_size": 123.8, "mean_absolute_difference_in_changes_between_members_as_percent_of_their_mean_size": 59.0}, "ωB97M-V on a cluster against r²SCAN+rVV10": {"on_each_member's_sign": {"agree": 1, "disagree": 1}, "on_each_pair's_order": {"agree": 1, "disagree": 0}, "mean_difference": 0.215, "mean_absolute_difference_as_percent_of_the_mean_size": 41.0, "mean_absolute_difference_in_changes_between_members_as_percent_of_their_mean_size": 10.5}}}, {"quantity": "the adsorption energy, in eV", "methods_and_checks": ["Plane-wave PAW DFT on slabs in VASP 6.6.1, with no zero-point terms. A learned potential proposed the structures, r²SCAN+rVV10 converged them, and any other method is a single point on those. Where 17 saddles from the same search were set against experiments, mostly for small molecules on silicon and metals, r²SCAN+rVV10's energy from the gas was off by 0.38 eV on average (70% of their mean size), and too low in 16. Against seven measured activation energies of eliminations from silanes, halodisilanes and germanes in the gas, r²SCAN+rVV10 with zero-point terms was off by 0.18 eV on average (8%), and missed our mark on the changes between like reactions (0.28 eV off, or about 100% of their mean size). On those molecules ωB97M-V (7%) and CCSD(T) (5%) met our marks. The highest step of one atom's removal didn't predict the measured activation energies of eight whole etches of Si and SiO₂, and missed our mark. Three of those, all by halogens or their atoms, had a stage for which no path to a stable product was found, and the other five were off by 0.8 eV on average (about 80%). These checks, and any counts of repeated searches, are from calculations in our DFT code, another code. The quickest 26 of 28 steps that were searched afresh in both codes had the same sort of outcome, though in one a search found only a part of the path. Their r²SCAN+rVV10 barriers and other energies differed by a mean 0.018 eV (under 2%), and by at most 0.05 eV but for two reaction energies (0.13 and 0.28 eV), whose searches probably found different products. The other 2 weren't compared. RPBE has no dispersion term, so can put a state that dispersion binds, as it does a large adsorbed molecule, far too high. The methods' agreement is therefore also counted without it. A value “on a cluster” is a hybrid's on the slab, corrected to the named method on a cluster that is cut from it, and so isn't independent of that hybrid's."]}, {"quantity": "the reaction energy, in eV", "methods_and_checks": ["Plane-wave PAW DFT on slabs in VASP 6.6.1, with no zero-point terms. A learned potential proposed the structures, r²SCAN+rVV10 converged them, and any other method is a single point on those. Where 17 saddles from the same search were set against experiments, mostly for small molecules on silicon and metals, r²SCAN+rVV10's energy from the gas was off by 0.38 eV on average (70% of their mean size), and too low in 16. Against seven measured activation energies of eliminations from silanes, halodisilanes and germanes in the gas, r²SCAN+rVV10 with zero-point terms was off by 0.18 eV on average (8%), and missed our mark on the changes between like reactions (0.28 eV off, or about 100% of their mean size). On those molecules ωB97M-V (7%) and CCSD(T) (5%) met our marks. The highest step of one atom's removal didn't predict the measured activation energies of eight whole etches of Si and SiO₂, and missed our mark. Three of those, all by halogens or their atoms, had a stage for which no path to a stable product was found, and the other five were off by 0.8 eV on average (about 80%). These checks, and any counts of repeated searches, are from calculations in our DFT code, another code. The quickest 26 of 28 steps that were searched afresh in both codes had the same sort of outcome, though in one a search found only a part of the path. Their r²SCAN+rVV10 barriers and other energies differed by a mean 0.018 eV (under 2%), and by at most 0.05 eV but for two reaction energies (0.13 and 0.28 eV), whose searches probably found different products. The other 2 weren't compared. RPBE has no dispersion term, so can put a state that dispersion binds, as it does a large adsorbed molecule, far too high. The methods' agreement is therefore also counted without it. A value “on a cluster” is a hybrid's on the slab, corrected to the named method on a cluster that is cut from it, and so isn't independent of that hybrid's. A relay comes back unchanged, so it can't change this energy. Any differences here only show which forms of the surface and the product each case's search found."], "members": [{"member": "H₂O", "note": "Its own record lists a doubt.", "r²SCAN+rVV10": -1.51, "HSE06-D3(BJ)": -1.33, "rev-vdW-DF2": -1.35, "RPBE": -0.94, "ωB97M-V on a cluster": -1.52}, {"member": "none", "note": "Its own record lists a doubt.", "r²SCAN+rVV10": -1.51, "HSE06-D3(BJ)": -1.33, "rev-vdW-DF2": -1.35, "RPBE": -0.94, "ωB97M-V on a cluster": -1.52}], "agreement": {"margin": 0.03, "all methods but RPBE and ωB97M-V on a cluster": {"on_each_member's_sign": {"agree": 2, "disagree": 0}, "on_each_pair's_order": {"agree": 0, "disagree": 0, "too_close_to_tell": 1}}, "all methods": {"on_each_member's_sign": {"agree": 2, "disagree": 0}, "on_each_pair's_order": {"agree": 0, "disagree": 0, "too_close_to_tell": 1}}, "HSE06-D3(BJ) against r²SCAN+rVV10": {"on_each_member's_sign": {"agree": 2, "disagree": 0}, "on_each_pair's_order": {"agree": 0, "disagree": 0, "too_close_to_tell": 1}, "mean_difference": 0.18, "mean_absolute_difference_as_percent_of_the_mean_size": 11.9, "mean_absolute_difference_in_changes_between_members_as_percent_of_their_mean_size": null}, "rev-vdW-DF2 against r²SCAN+rVV10": {"on_each_member's_sign": {"agree": 2, "disagree": 0}, "on_each_pair's_order": {"agree": 0, "disagree": 0, "too_close_to_tell": 1}, "mean_difference": 0.16, "mean_absolute_difference_as_percent_of_the_mean_size": 10.6, "mean_absolute_difference_in_changes_between_members_as_percent_of_their_mean_size": null}, "RPBE against r²SCAN+rVV10": {"on_each_member's_sign": {"agree": 2, "disagree": 0}, "on_each_pair's_order": {"agree": 0, "disagree": 0, "too_close_to_tell": 1}, "mean_difference": 0.57, "mean_absolute_difference_as_percent_of_the_mean_size": 37.7, "mean_absolute_difference_in_changes_between_members_as_percent_of_their_mean_size": null}, "ωB97M-V on a cluster against r²SCAN+rVV10": {"on_each_member's_sign": {"agree": 2, "disagree": 0}, "on_each_pair's_order": {"agree": 0, "disagree": 0, "too_close_to_tell": 1}, "mean_difference": -0.01, "mean_absolute_difference_as_percent_of_the_mean_size": 0.7, "mean_absolute_difference_in_changes_between_members_as_percent_of_their_mean_size": null}}}]}